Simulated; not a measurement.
{"formula": "FrK2I3", "space_group": "P-3m1", "property": "spin–orbit splittings at the band edges", "method": {"name": "r²SCAN with spin–orbit coupling", "program": "dft", "known_error": "In our tests on 11 semiconductors with no atom heavier than tellurium, r²SCAN's split-off energies were typically 5% under the measured ones (in Carrier and Wei, arXiv:cond-mat/0403409), while its gaps are usually too narrow, and its spin splittings have had only one test against measurement (Sakano et al., arXiv:1205.3005)."}, "notes": ["The bands, and so the gap, were made self-consistent with spin–orbit coupling, with no atom moved.", "The crystal has an inversion, which with time reversal keeps every level twofold, so no band's spins are split.", "The remaining notes are on the crystal's structure and ground state.", "Nearly all the compounds of Fr from which the hull is built are copies of like elements' compounds, so a missing competing phase is likelier than usual.", "The gap of a halide in r²SCAN+rVV10 is typically 25 to 35% too narrow, by our tests.", "With spin–orbit coupling a gap in r²SCAN+rVV10 is usually too narrow, so it needn't be nearer the real one than the gap without."], "caution": "Some of these results are doubtful; see the notes after them.", "values": {"r²SCAN_gap_without_the_coupling_eV": 4.29, "r²SCAN_gap_with_the_coupling_eV": 3.98, "valence_top_at": "Γ", "conduction_bottom_at": "Γ", "valence_spin_splitting_meV": 0, "valence_spin_splitting_coefficient_α_eV_Å": 0, "conduction_spin_splitting_meV": 0, "conduction_spin_splitting_coefficient_α_eV_Å": 0}, "structure": {"cell": {"a": 5.094, "c": 12.808}, "sites": [["Fr", "1a", 0, 0, 0], ["K", "2d", "1/3", "2/3", 0.3475], ["I", "1b", 0, 0, 0.5], ["I", "2d", "1/3", "2/3", 0.8042]], "relaxed_in": "r²SCAN+rVV10", "starting_structure": "a guess, made by putting other elements into another crystal's structure, with its cell estimated from like compounds, by learned potentials and a fit to DFT's volumes"}, "ground_state": {"method": "r²SCAN+rVV10", "program": "dft", "energy_above_hull_meV_per_atom": 27, "magnetic_order": "none"}, "notes_on_the_results": {"notes": ["Without the coupling, the valence edge at Γ has three levels within 39 meV. With it, the second pair of levels there lies 37 meV lower than the first, and the third 306 meV lower. The closest fit to one threefold level has a split-off energy of 286 meV. That doesn't count as a value, since without the coupling another level lies only 241 meV beyond them, and may be among those pairs.", "Without the coupling, the conduction edge isn't a threefold level that lies clear of the other bands, so it gets no split-off energy."]}, "run_times": {"this_property": ["r²SCAN single point, 2 runs (6 atoms): 12 s (50 k-points) and 17 s (144 k-points) on 4 vCPUs (Intel Xeon).", "r²SCAN single point with band energies, 2 runs (6 atoms, 50 k-points): 12 s (bands at 3 k-points) and 25 s (bands at 51 k-points) on 4 vCPUs (Intel Xeon).", "r²SCAN+SOC single point with band energies (6 atoms, 50 k-points, with a search for the band edges over many further k-points): 76 s on 16 vCPUs (Intel Xeon).", "Together these used 25 vCPU-minutes."]}}